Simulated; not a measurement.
{"formula": "Mg3Al14O24", "space_group": "Cm", "property": "relaxed structure and formation energy", "method": {"name": "r²SCAN", "program": "dft", "known_error": "On oxides and halides in our tests, it missed measured formation enthalpies by 0.07 eV per atom and volumes by 1% on average. Its competing phases and elements may have used any of our builds. Put on one zero, their energies agreed within 0.13 meV per atom in nine of ten, but about one magnetic run in fifty ended in another state."}, "notes": ["A learned potential took the relaxation's first steps, and DFT finished it. No distortion of lower symmetry was looked for, except any that an order of spins or orbitals brings, so the crystal may be unstable against one.", "The hull is built from a list of measured and predicted phases of these elements, in the same method. Most of those were relaxed by a learned potential and then loosely by DFT, which in a few left the potential's cell as it was.", "A label such as Mg1 counts that element's sites, in the structure's order.", "The formation energy is relative to hcp Mg, fcc Al and O₂ molecules.", "Our list of phases has no other structure of this formula, so none was compared.", "The relaxed crystal is itself among the listed phases, one from the Materials Project.", "The gap in r²SCAN is typically 20 to 30% too narrow, by our tests."], "values": {"formation_energy_eV_per_atom": -3.26, "energy_above_hull_meV_per_atom": 21, "cohesive_energy_eV_per_atom": 6.27, "band_gap_eV": 5.4, "gap_is_direct": false, "least_direct_gap_eV": 5.55, "density_g_per_cm3": 3.61, "volume_Å3_per_atom": 9.38, "magnetic_order": "none", "dimensions_of_bonding": 3, "is_polar": true, "nearest_neighbours_Å": {"Al–O": 1.74, "Mg–O": 1.88}, "neighbours": {"Mg1": "4 O at 1.98 Å [MgO₄ tetrahedron, angles 107 to 113°]", "Mg2 and Mg3": "4 O at 1.88 to 1.95 Å [MgO₄ tetrahedron, angles 107 to 114°]", "Al1, Al3, Al4, Al6, Al8, Al9 and Al10": "6 O at 1.84 to 2.02 Å [AlO₆ octahedron, angles 79 to 102°]", "Al2 and Al5": "4 O at 1.75 to 1.83 Å [AlO₄ tetrahedron, angles 106 to 116°]", "Al7": "4 O (2 at 1.74, 1 at 1.80 and 1 at 1.81 Å) [AlO₄ tetrahedron]", "Al11": "6 O at 1.79 to 2.12 Å [AlO₆ octahedron, uneven bonds, angles 78 to 102°]", "O1, O2, O8, O11, O13, O14 and O16": "3 Al at 1.84 to 1.99 Å and 1 Mg at 1.93 to 1.98 Å", "O3, O15 and O18": "3 Al at 1.74 to 1.88 Å", "O4": "2 Al at 1.79 Å and 1 Mg at 1.88 Å", "O5": "3 Al (1 at 1.89 and 2 at 1.92 Å) and 1 Mg at 1.95 Å", "O6, O7, O9, O10 and O12": "4 Al at 1.80 to 2.02 Å", "O17": "4 Al (1 at 1.82, 2 at 1.92 and 1 at 2.12 Å)"}, "shortest_distances_of_other_pairs_Å": {"Al–Al": 2.75, "Mg–Al": 3.28, "Mg–Mg": 3.48}, "lowest_mixture_of_other_formulas": [{"formula": "MgAl2O4", "space_group": "Fd-3m", "share_of_atoms": 0.512, "formation_energy_eV_per_atom": -3.254, "structure_is_from": "the Materials Project"}, {"formula": "Al2O3", "space_group": "R-3c", "share_of_atoms": 0.488, "formation_energy_eV_per_atom": -3.308, "structure_is_from": "the Materials Project"}], "energy_above_that_mixture_meV_per_atom": 21}, "structure": {"cell": {"a": 18.573, "b": 5.679, "c": 8.019, "beta": 114.62}, "sites": [["Mg", "2a", 0, 0, 0], ["Mg", "2a", 0.1724, 0, 0.4174], ["Mg", "2a", 0.5067, 0, 0.755], ["Al", "2a", 0.0913, 0, 0.7106], ["Al", "2a", 0.3333, 0, 0.3383], ["Al", "2a", 0.4166, 0, 0.0467], ["Al", "2a", 0.588, 0, 0.2076], ["Al", "2a", 0.668, 0, 0.672], ["Al", "2a", 0.752, 0, 0.3736], ["Al", "2a", 0.8396, 0, 0.0851], ["Al", "2a", 0.9195, 0, 0.5448], ["Al", "4b", 0.004, 0.2481, 0.3804], ["Al", "4b", 0.1732, 0.2453, 0.0374], ["Al", "4b", 0.3337, 0.242, 0.7231], ["O", "2a", 0.0773, 0, 0.462], ["O", "2a", 0.0963, 0, 0.953], ["O", "2a", 0.2467, 0, 0.1356], ["O", "2a", 0.2669, 0, 0.6333], ["O", "2a", 0.4134, 0, 0.8079], ["O", "2a", 0.4235, 0, 0.2989], ["O", "2a", 0.5816, 0, 0.4526], ["O", "2a", 0.5979, 0, 0.9872], ["O", "2a", 0.7517, 0, 0.1263], ["O", "2a", 0.7557, 0, 0.6238], ["O", "2a", 0.9064, 0, 0.7604], ["O", "2a", 0.9242, 0, 0.3048], ["O", "4b", 0.0005, 0.2216, 0.608], ["O", "4b", 0.0052, 0.2798, 0.151], ["O", "4b", 0.1614, 0.2519, 0.7937], ["O", "4b", 0.1711, 0.2807, 0.279], ["O", "4b", 0.3358, 0.2706, 0.4615], ["O", "4b", 0.3471, 0.2528, 0.9654]], "relaxed_in": "r²SCAN", "before_relaxation": {"source": "a calculated one from the Materials Project", "space_group": "Cm", "cell": {"a": 18.759, "b": 5.738, "c": 8.106, "beta": 114.64}, "sites": [["Mg", "2a", 0, 0, 0], ["Mg", "2a", 0.1724, 0, 0.4169], ["Mg", "2a", 0.5064, 0, 0.7547], ["Al", "2a", 0.0914, 0, 0.7103], ["Al", "2a", 0.333, 0, 0.3388], ["Al", "2a", 0.4161, 0, 0.0465], ["Al", "2a", 0.5877, 0, 0.2072], ["Al", "2a", 0.6676, 0, 0.672], ["Al", "2a", 0.7517, 0, 0.3734], ["Al", "2a", 0.8396, 0, 0.0849], ["Al", "2a", 0.9195, 0, 0.5447], ["Al", "4b", 0.0037, 0.248, 0.3802], ["Al", "4b", 0.1731, 0.2455, 0.0374], ["Al", "4b", 0.3335, 0.242, 0.7231], ["O", "2a", 0.0772, 0, 0.4618], ["O", "2a", 0.0964, 0, 0.9527], ["O", "2a", 0.2465, 0, 0.1364], ["O", "2a", 0.2669, 0, 0.633], ["O", "2a", 0.4132, 0, 0.8082], ["O", "2a", 0.423, 0, 0.2986], ["O", "2a", 0.5814, 0, 0.4526], ["O", "2a", 0.5978, 0, 0.9872], ["O", "2a", 0.7517, 0, 0.1261], ["O", "2a", 0.7553, 0, 0.6237], ["O", "2a", 0.9063, 0, 0.7601], ["O", "2a", 0.924, 0, 0.3044], ["O", "4b", 0.0003, 0.2215, 0.6077], ["O", "4b", 0.0049, 0.2799, 0.151], ["O", "4b", 0.1614, 0.252, 0.7938], ["O", "4b", 0.1709, 0.281, 0.2786], ["O", "4b", 0.3357, 0.2708, 0.4616], ["O", "4b", 0.3469, 0.2531, 0.965]]}}, "notes_on_the_results": {"notes": ["Through their 4 O, Mg1 and Mg3 each share corners with 12 Al. Through its 4 O, Mg2 shares corners with 11 Al. Through its 4 to 6 O, each Al shares edges with 0 to 6 Al, and corners with 0 to 5 Mg and 1 to 11 Al (Al–O–Al 118 to 129°).", "No moments survive from a start with parallel spins.", "The band gap is indirect, from the zone-boundary point k = (0.5, 0.5, −0.5) to Γ. The least direct gap lies at Γ. Here k is in the reciprocal axes of the conventional cell."]}, "run_times": {"relaxation_and_ground_state": ["The learned potential PET-MAD, first guess at the structure, which DFT may not use (41 atoms): 20 s on 4 vCPUs (AMD EPYC).", "r²SCAN single point, 2 runs (41 atoms): 26 s (24 k-points, spin-polarised) and 64 s (120 k-points) on 4 vCPUs (AMD EPYC).", "r²SCAN relaxation (41 atoms, 24 k-points, 4 steps): 8 s on 16 vCPUs (AMD EPYC).", "r²SCAN single point with band energies (41 atoms, 24 k-points, bands at 75 k-points): 18 s on 16 vCPUs (AMD EPYC).", "r²SCAN single point with band energies (41 atoms, 24 k-points, bands at 28 k-points): 69 s on 4 vCPUs (Intel Xeon Platinum 8488C).", "Together these used 19 vCPU-minutes."]}}